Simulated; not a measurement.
{"formula": "Na2CeNpCl8", "space_group": "P-1", "property": "orbital make-up of the electronic states", "method": {"name": "r²SCAN+U (U = 1 eV on Ce and 1 eV on Np), with Löwdin's projections of the states", "program": "dft", "known_error": "We haven't tested it with a U on an f shell, and without a U another choice of orbitals often changes a share by 10 to 60% of itself, and typically moves a centre by 0.1 eV, or by 0.3 for an early metal's d and 0.7 for a metal's p."}, "notes": ["The DFT code projects the states on free atoms' orbitals, made orthogonal by Löwdin's method, and our own script averages over energy, so counts and shares are approximate.", "A shell's centre is the mean energy of the middle 80% of its filled states, over all its element's atoms, and its marks are the means around their 10% and 90% points. Its count includes its share of the bonds, so a formally empty shell has one too.", "The U lowers the filled states of the shell that it acts on and raises the empty ones, so these figures depend on its size.", "In reality the 5f states of Np are much changed by spin–orbit coupling and by correlation, which are left out, so their figures are only a rough guide.", "The shares of the highest filled and the lowest empty state are means over any states that are degenerate with them. Those within 0.3 eV can differ, since a flatter band nearby can outweigh that state.", "The rest of the states lies in shells that aren't named, such as most elements' outer s, or in no orbital, as between the atoms. Most metals' empty p shells aren't projected on, so their neighbours' counts and shares take in part of that weight.", "The d shells of Ce and Np are wide enough to take in part of the neighbours' states, so their weight in the filled states can be too high.", "These states are calculated without spin–orbit coupling, which would split Ce 4f.", "The remaining notes are on the crystal's structure and ground state.", "The ground state's moments on neptunium are the spins alone, without the orbital moments that spin–orbit coupling brings. The real moments on neptunium, and their order, may be quite different, or they may vanish.", "In our tests on UO₂, CeO₂ and CeF₃, the gap in r²SCAN+U was about 1 to 3 eV too narrow (against the measured gaps in Chen and Kaltsoyannis, J. Phys. Chem. C 126, 11426, 2022; Lukens et al., Chemical Science, 2023; and Itoh et al., Journal of Luminescence, 2009).", "With spin–orbit coupling a gap in r²SCAN+U is usually too narrow, so it needn't be nearer the real one than the gap without.", "r²SCAN+U can choose the wrong magnetic order, or give one to a crystal that really has none."], "caution": "The crystal's structure or ground state is in some doubt; see the notes after the results.", "structure": {"cell": {"a": 6.358, "b": 6.531, "c": 8.589, "alpha": 90.54, "beta": 90.58, "gamma": 91.99}, "sites": [["Na", "2i", 0.4992, 0.4986, 0.7491], ["Ce", "1a", 0, 0, 0], ["Np", "1b", 0, 0, 0.5], ["Cl", "2i", 0.2198, 0.8331, 0.7488], ["Cl", "2i", 0.2247, 0.8389, 0.2521], ["Cl", "2i", 0.2724, 0.328, 0.4958], ["Cl", "2i", 0.2738, 0.3278, 0.9984]], "relaxed_in": "r²SCAN+U (U = 1 eV on Ce and 1 eV on Np)", "starting_structure": "a calculated one from the Alexandria database"}, "values": {"filled_shells": {"Ce 5d": {"electrons_per_atom": 1.5, "centre_eV": null, "lower_mark_eV": null, "upper_mark_eV": -2.7}, "Ce 4f": {"electrons_per_atom": 1.2, "centre_eV": -0.33, "lower_mark_eV": -2.5, "upper_mark_eV": -0.1}, "Np 6d": {"electrons_per_atom": 1.6, "centre_eV": null, "lower_mark_eV": null, "upper_mark_eV": -2.8}, "Np 5f": {"electrons_per_atom": 4.2, "centre_eV": -0.32, "lower_mark_eV": -1.9, "upper_mark_eV": 0.0}, "Cl 3p": {"electrons_per_atom": 5.5, "centre_eV": -3.02, "lower_mark_eV": -4.1, "upper_mark_eV": -2.2}}, "shares_within_0.3_eV_of_the_valence_band_top_percent": {"Np 5f": 64, "Ce 4f": 29, "Cl 3p": 6}, "shares_within_0.3_eV_of_the_conduction_band_bottom_percent": {"Ce 4f": 95, "Cl 3p": 3, "Np 6d": 1, "Np 5f": 1, "the rest": 1}, "shares_of_the_highest_filled_state_percent": {"Np 5f": 84, "Cl 3p": 13, "Ce 4f": 2, "the rest": 1}, "shares_of_the_lowest_empty_state_percent": {"Ce 4f": 94, "Np 6d": 4, "Cl 3p": 1, "the rest": 1}, "other_spins_edge_below_the_valence_band_top_eV": 1.99, "other_spins_edge_above_the_conduction_band_bottom_eV": 0.85, "top_and_bottom_have_opposite_spins": false}, "ground_state": {"method": "r²SCAN+U", "program": "dft", "energy_above_hull_meV_per_atom": 61, "magnetic_order": "ferromagnetic", "kind_of_order_is_decided_in_this_method": false}, "notes_on_the_results": {"notes": ["Part of Ce 5d lies far down, among the s bands, which pull its lower mark down to −15.2 eV, and can pull its centre too, which comes out at −5.04 eV, so neither is given as a value.", "Part of Np 6d lies far down, among the s bands, which pull its lower mark down to −15.3 eV, and can pull its centre too, which comes out at −5.48 eV, so neither is given as a value.", "Energies are from the valence-band top, and states are counted down to −12 eV, or −17 for Ce 5d, Np 6d and Cl 3p. A shell may have gaps between its marks, so its centre is a mean and needn't be a level. Weight in a distant band can pull a mark far out, and the centre too.", "The remaining notes are on the crystal's structure and ground state.", "The magnetic order is undecided, since the lowest states are too close to rank with confidence.", "The magnetic order is in doubt, since the runs that ranked the orders may have filled the orbitals differently.", "The electrons with a U may settle in several states, and this is the lowest that a search found in this cell. An order of f orbitals can distort a crystal far more here than it really does."]}, "run_times": {"this_property": ["r²SCAN+U single point with density of states (12 atoms, 48 k-points, 567-point k-mesh for the density of states, spin-polarised): 3.4 min on 16 vCPUs (Intel Xeon)."]}}